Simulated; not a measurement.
{"formula": "TlSn5Br12", "space_group": "C2/m", "property": "relaxed structure and formation energy", "method": {"name": "r²SCAN+rVV10", "program": "our DFT code", "known_error": "On layered crystals in our tests, it missed measured formation enthalpies by 0.08 eV per atom and volumes by 1.9% on average. Its competing phases and elements may have used any of our builds. Put on one zero, their energies agreed within 0.13 meV per atom in nine of ten, but about one magnetic run in fifty ended in another state."}, "notes": ["The values with spin–orbit coupling rest on a further run, with no atom moved and the spins started along c. All the others leave it out. In our tests on six compounds, our DFT code and VASP differed by 0.01 eV per atom on average in the coupling's effect on the formation energy.", "The hull is built from a list of measured and predicted phases of these elements, in the same method. Most of those were relaxed by a learned potential and then loosely by DFT, which in a few left the potential's cell as it was.", "Without spin–orbit coupling, which lowers free atoms of Tl, Pb, Bi and Po, the cohesive energy is too high.", "The states at the Fermi level are averaged over about 0.1 eV.", "A label such as Sn1 counts that element's sites, in the structure's order.", "The formation energy is relative to hcp Tl, grey Sn and solid Br₂.", "Our list of phases has no other structure of this formula, so none was compared.", "Without a U, r²SCAN+rVV10 can turn an insulating oxide or halide with moments into a metal.", "r²SCAN+rVV10 can give a metal moments that are too large, or that the real one lacks, and can choose the wrong order."], "caution": "Some of these results are doubtful; see the notes after them.", "values": {"formation_energy_eV_per_atom": -0.757, "energy_above_hull_meV_per_atom": 92, "cohesive_energy_eV_per_atom": 2.84, "band_gap_eV": 0.0, "states_at_fermi_level_per_eV_per_atom": 0.3, "unenhanced_sommerfeld_coefficient_mJ_per_K2_per_mol_of_atoms": 0.71, "density_g_per_cm3": 4.76, "volume_Å3_per_atom": 34.01, "magnetic_order": "ferromagnetic", "kind_of_order_is_decided_in_this_method": false, "net_moment_μB_per_formula_unit": 1.0, "formation_energy_with_spin_orbit_eV_per_atom": -0.737, "band_gap_with_spin_orbit_eV": 0.0, "states_at_fermi_level_with_spin_orbit_per_eV_per_atom": 0.31, "dimensions_of_bonding": 2, "is_polar": false, "nearest_neighbours_Å": {"Sn–Br": 2.89, "Tl–Br": 3.28}, "neighbours": {"Tl": "6 Br at 3.28 Å [TlBr₆ octahedron, angles 83 to 97°]", "Sn1 and Sn3": "6 Br at 2.98 to 3.03 Å [SnBr₆ octahedron, angles 86 to 94°]", "Sn2": "6 Br at 2.89 Å [SnBr₆ octahedron, angles 82 to 98°]", "Br1": "3 Sn (1 at 3.01 and 2 at 3.03 Å)", "Br2 and Br4": "2 Sn at 2.89 Å (97 to 98° apart) and 1 Tl at 3.28 Å", "Br3": "3 Sn (1 at 2.98 and 2 at 3.00 Å)"}, "lowest_mixture_of_other_formulas": [{"formula": "SnBr2", "space_group": "Pnma", "share_of_atoms": 0.75, "formation_energy_eV_per_atom": -0.832, "structure_is_from": "the Materials Project"}, {"formula": "Tl2SnBr6", "space_group": "P2_1/c", "share_of_atoms": 0.25, "formation_energy_eV_per_atom": -0.897, "structure_is_from": "Alexandria"}], "energy_above_that_mixture_meV_per_atom": 92}, "structure": {"cell": {"a": 7.566, "b": 13.084, "c": 12.626, "beta": 101.56}, "sites": [["Tl", "2a", 0, 0, 0], ["Sn", "2d", 0, 0.5, 0.5], ["Sn", "4g", 0, 0.3338, 0], ["Sn", "4h", 0, 0.1654, 0.5], ["Br", "4i", 0.1241, 0, 0.3642], ["Br", "4i", 0.3298, 0, 0.8663], ["Br", "8j", 0.1223, 0.3321, 0.3703], ["Br", "8j", 0.232, 0.1882, 0.1323]], "relaxed_in": "r²SCAN+rVV10", "before_relaxation": {"source": "a calculated one from the Alexandria database", "space_group": "C2/m", "cell": {"a": 7.682, "b": 13.389, "c": 13.843, "beta": 90.76}, "sites": [["Tl", "2a", 0, 0, 0], ["Sn", "2d", 0, 0.5, 0.5], ["Sn", "4g", 0, 0.3335, 0], ["Sn", "4h", 0, 0.1665, 0.5], ["Br", "4i", 0.1629, 0, 0.3818], ["Br", "4i", 0.3768, 0, 0.8813], ["Br", "8j", 0.1632, 0.3334, 0.3826], ["Br", "8j", 0.191, 0.1887, 0.1182]]}}, "notes_on_the_results": {"notes": ["DFT reaches this structure both by itself and after a learned potential has taken the relaxation's first steps. No distortion of lower symmetry was looked for, except any that an order of spins or orbitals brings, so the crystal may be unstable against one.", "Through its 6 Br, Tl shares edges with 6 Sn. Through their 6 Br, Sn1 and Sn3 each share edges with 6 Sn. Through its 6 Br, Sn2 shares edges with 3 Tl and 3 Sn.", "The strongest bonds, judged by their lengths, form layers, and the shortest contact between those is Br–Br at 3.78 Å.", "The magnetic order is undecided, since the lowest states are too close to rank with confidence.", "Any gap is under 0.05 eV. Its Fermi level lies about 0.2 eV below a gap of about 1.6 eV, with 1 hole between them for every 18 atoms."]}, "run_times": {"relaxation_and_ground_state": ["The learned potential PET-MAD, first guess at the structure, which DFT may not use (18 atoms): 13 s on 4 vCPUs (AMD EPYC).", "Our DFT code, r²SCAN+rVV10 single point, 11 runs: from 5 s (18 atoms, 45 k-points, light settings) to 31 s (18 atoms, 45 k-points, spin-polarised, light settings) on 16 vCPUs, summing to 3.0 min.", "Our DFT code, r²SCAN+rVV10 relaxation, 7 runs (18 atoms): from 10 s (24 k-points, spin-polarised, 2 steps) to 65 s (63 k-points, spin-polarised, 9 steps) on 16 vCPUs, summing to 4.2 min.", "Our DFT code, r²SCAN+rVV10 single point with band energies, 2 runs (18 atoms, 168 k-points, spin-polarised): 62 s (bands at 37 k-points) and 83 s (bands at 132 k-points) on 16 vCPUs (Intel Xeon).", "Our DFT code, r²SCAN+rVV10 single point with density of states (18 atoms, 45 k-points, 360-point k-mesh for the density of states, spin-polarised): 1.8 min on 16 vCPUs (Intel Xeon).", "Our DFT code, r²SCAN+rVV10+SOC single point with density of states (18 atoms, 45 k-points, 360-point k-mesh for the density of states): 7.0 min on 16 vCPUs (AMD EPYC).", "Together these used 4.9 vCPU-hours."]}}